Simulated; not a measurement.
{"formula": "RbCuCl4", "space_group": "C2/c", "property": "effective masses", "method": {"name": "r²SCAN+rVV10 without spin–orbit coupling or phonons, as the bare bands' conductivity masses, averaged over each edge's carriers at 300 K", "program": "The DFT code and BoltzTraP2 26.3.1"}, "notes": ["A carrier's mass is the harmonic mean over directions.", "The distance to the next band is the least at one k-point, among the states within 0.1 eV of the edge.", "Coordinates of k are in the reciprocal axes of the conventional cell."], "caution": "Some of these results are doubtful; see the notes after them.", "structure": {"cell": {"a": 13.415, "b": 5.994, "c": 7.861, "beta": 104.06}, "sites": [["Rb", "4e", 0, 0.1516, 0.25], ["Cu", "4c", 0.25, 0.25, 0], ["Cl", "8f", 0.0916, 0.3583, 0.9253], ["Cl", "8f", 0.2026, 0.0444, 0.623]], "relaxed_in": "r²SCAN+rVV10", "starting_structure": "a calculated one, made by putting other elements into a structure from the Materials Project or the Crystallography Open Database and relaxing it with the learned potential PET-OMat"}, "values": {"electron_mass_mₑ": 2.7, "electron_masses_by_direction_mₑ": {"at 10° from the normal to the bc plane": 1.3, "at 10° from c": 5.5, "along b": 8.3}, "electron_density_of_states_mass_mₑ": 7.6, "effective_density_of_conduction_states_at_300_K_per_cm3": 5.3e+20, "conduction_bottom_at": "near k = (0, 0.48, 0)", "distance_to_the_next_conduction_band_eV": 0.05, "hole_mass_mₑ": 9.2, "hole_masses_by_direction_mₑ": {"along b": 6.0, "at 2° from a": 10, "at 2° from the normal to the ab plane": 17}, "hole_density_of_states_mass_mₑ": 11, "effective_density_of_valence_states_at_300_K_per_cm3": 9.3e+20, "valence_top_at": "zone-boundary point k = (0.5, 0.5, −0.5)", "distance_to_the_next_valence_band_eV": 0.0}, "ground_state": {"method": "r²SCAN+rVV10", "program": "dft", "energy_above_hull_meV_per_atom": 28, "magnetic_order": "none"}, "notes_on_the_results": {"notes": ["The gap of these bands, 0.88 eV, is well under HSE06's with spin–orbit coupling, 1.85, but HSE06 can overstate the gaps of such compounds, so either may be the nearer.", "The remaining notes are on the crystal's structure and ground state.", "The crystal's relaxation moved far from the starting structure.", "At its size, the gap in r²SCAN+rVV10 is typically 20 to 40% too narrow, by our tests, and can be under half the real one."], "on_the_method": {"known_error": "We have no test on bands as narrow as its holes', whose masses depend strongly on the functional, and whose real carriers often hop as small polarons."}}, "run_times": {"this_property": ["r²SCAN+rVV10 single point with band energies, 7 runs (12 atoms, 100 k-points): from 9 s (bands at 57 k-points) to 27 s (bands at 320 k-points) on 16 vCPUs, summing to 1.9 min.", "BoltzTraP2, band interpolation and Boltzmann transport (12 atoms, 8 bands, 646 irreducible k-points): 28 s on 4 vCPUs (Intel Xeon).", "Together these used 33 vCPU-minutes."]}}